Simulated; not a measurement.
{"formula": "ZrPd4Sb", "space_group": "Cmmm", "property": "Mössbauer parameters", "of": {"nucleus": "121Sb"}, "method": {"name": "r²SCAN", "program": "dft", "known_error": "In our tests its isomer shifts missed 16 measured ones by 0.5 mm/s on average, and its quadrupole couplings missed 83 measured ones of various elements, three of them Sb's, by 10% in the median."}, "notes": ["The parameters are for atoms at rest. Velocities are for the γ ray of 37.13 keV. The coupling is eQVzz, for the ground level's tabulated quadrupole moment Q of −543 mb (Stone, IAEA, INDC(NDS)-0833, 2021).", "The isomer shift is against InSb, from the density at the nucleus by a straight line that is fitted to the measured shifts of 16 sites. In our tests that line put InSb itself at +0.47 mm/s, and not at zero. How well it ranks similar crystals hasn't been tested.", "Spin–orbit coupling is left out, which can move the gradients at and beside Sb. In our tests it moved some heavy elements' by next to nothing, and Bi's in Bi₂Se₃ by over half."], "values": {"sites": {"Sb": {"isomer_shift_mm_per_s": 2.4, "quadrupole_coupling_mm_per_s": -2.77, "Vzz_1e21_V_per_m2": 6.32, "asymmetry": 0.53, "Vzz_axis": "along b (towards a neighbouring Pd)"}}}, "structure": {"cell": {"a": 4.823, "b": 8.677, "c": 4.815}, "sites": [["Zr", "2a", 0, 0, 0], ["Pd", "4i", 0, 0.3364, 0], ["Pd", "4j", 0, 0.1642, 0.5], ["Sb", "2c", 0.5, 0, 0.5]], "relaxed_in": "r²SCAN", "starting_structure": "a calculated one from the Alexandria database"}, "ground_state": {"method": "r²SCAN", "program": "dft", "energy_above_hull_meV_per_atom": 56, "magnetic_order": "none"}, "notes_on_the_results": {"notes": ["By Löwdin's projections, Sb's valence shell holds 1.51 s and 3.47 p electrons, of which the p orbital along the axis of Vzz holds 1.11 electrons, and the two across it 1.18 each on average. These counts move charge from anions to cations, so they compare only between sites with like neighbours, and to about 0.03 electron. In our tests an imbalance of under 0.2 electron followed the gradient poorly. In a few test crystals an s electron was worth about −19 mm/s of shift, and a p electron +1."]}, "run_times": {"this_property": ["r²SCAN single point with electric field gradients (6 atoms, 3,888 k-points): 32 s on 16 vCPUs (Intel Xeon).", "r²SCAN single point with electric field gradients (6 atoms, 1,890 k-points): 32 s on 4 vCPUs (Intel Xeon).", "r²SCAN single point (6 atoms, 800 k-points): 29 s on 4 vCPUs (Intel Xeon).", "Together these used 13 vCPU-minutes."]}}